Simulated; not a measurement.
{"formula": "Rb2NaHoF6", "space_group": "Fm-3m", "property": "effective masses", "method": {"name": "r²SCAN without spin–orbit coupling or phonons, as the bare bands' conductivity masses, averaged over each edge's carriers at 300 K", "program": "Our DFT code and BoltzTraP2 26.3.1"}, "notes": ["The distance to the next band is the least at one k-point, among the states within 0.1 eV of the edge.", "Real 4f levels, which are left out, can lie within the gap, and then take the place of a band edge.", "The remaining notes are on the crystal's structure and ground state.", "Ho is calculated as trivalent, with its 4f electrons held in the core, so their moment and levels are left out. Its PAW file is pslibrary's, regenerated with an added f projector that was set by agreement with VASP.", "The gap in r²SCAN is usually too narrow, but the 4f levels that are left out, above all Pr's and Tb's, can really lie inside a wide gap, and make the real one narrower still."], "caution": "Some of these results are doubtful; see the notes after them.", "structure": {"cell": {"a": 8.804}, "sites": [["Rb", "8c", 0.25, 0.25, 0.25], ["Na", "4a", 0, 0, 0], ["Ho", "4b", 0.5, 0.5, 0.5], ["F", "24e", 0.2562, 0, 0]], "relaxed_in": "r²SCAN", "starting_structure": "a calculated one from the Materials Project"}, "values": {"electron_mass_mₑ": 0.51, "electron_density_of_states_mass_mₑ": 0.51, "effective_density_of_conduction_states_at_300_K_per_cm3": 9e+18, "conduction_bottom_at": "Γ", "distance_to_the_next_conduction_band_eV": 1.85, "hole_mass_mₑ": 6.2, "hole_density_of_states_mass_mₑ": 20, "effective_density_of_valence_states_at_300_K_per_cm3": 2.3e+21, "valence_top_at": "Γ", "distance_to_the_next_valence_band_eV": 0.0}, "ground_state": {"method": "r²SCAN", "program": "our DFT code", "energy_above_hull_meV_per_atom": 0, "magnetic_order_without_4f_moments": "none"}, "notes_on_the_results": {"notes": ["Three bands meet at the valence top."], "on_the_method": {"known_error": "We have no test on bands as narrow as its holes', whose masses depend strongly on the functional, and whose real carriers often hop as small polarons."}}, "run_times": {"this_property": ["Our DFT code, r²SCAN single point with band energies, 4 runs (10 atoms, 4×4×4 k-mesh): from 7 s (bands at 1 k-point) to 18 s (bands at 111 k-points) on 4 vCPUs (AMD EPYC), summing to 49 s.", "Our DFT code, r²SCAN single point with band energies, 2 runs (10 atoms, 4×4×4 k-mesh, bands at 320 k-points): 10 s each on 16 vCPUs (AMD EPYC).", "BoltzTraP2, band interpolation and Boltzmann transport (10 atoms, 10 bands, 178 irreducible k-points): 8 s on 4 vCPUs (AMD EPYC).", "Together these used 9.1 vCPU-minutes."]}}